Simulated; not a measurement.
{"formula": "BaAgGe2", "space_group": "Cmcm", "property": "electric field gradients and quadrupole couplings", "method": {"name": "r²SCAN", "program": "dft", "known_error": "In our tests on 74 crystals, 83 quadrupole couplings of various elements lay typically 10% from the measured ones, and within 25% four times in five, though small ones can be far off."}, "notes": ["The gradients are for atoms at rest. Vzz is the tensor's principal value of largest size. A coupling is the size of eQVzz/h, for the isotope's tabulated quadrupole moment Q (Stone, IAEA, INDC(NDS)-0833, 2021). A site's number counts its element's sites in the structure's order."], "caution": "Some of these results are doubtful; see the notes after them.", "structure": {"cell": {"a": 4.813, "b": 19.049, "c": 4.372}, "sites": [["Ba", "4c", 0, 0.1055, 0.25], ["Ag", "4c", 0, 0.3244, 0.25], ["Ge", "4c", 0, 0.4642, 0.25], ["Ge", "4c", 0, 0.7532, 0.25]], "relaxed_in": "r²SCAN", "starting_structure": "a calculated one from the Open Quantum Materials Database"}, "values": {"sites": {"Ba": {"Vzz_1e21_V_per_m2": -1.83, "asymmetry": 0.08, "Vzz_axis": "along c", "isotope": "137Ba", "quadrupole_coupling_size_MHz": 10.4, "highest_NQR_line_MHz": 5.22}, "Ag": {"Vzz_1e21_V_per_m2": 3.23, "asymmetry": 0.74}, "Ge1": {"Vzz_1e21_V_per_m2": 6.25, "asymmetry": 0.66, "isotope": "73Ge", "quadrupole_coupling_size_MHz": 29.6, "highest_NQR_line_MHz": 4.76}, "Ge2": {"Vzz_1e21_V_per_m2": -13.1, "asymmetry": 0.61, "isotope": "73Ge", "quadrupole_coupling_size_MHz": 62.0, "highest_NQR_line_MHz": 10.0}}}, "ground_state": {"method": "r²SCAN", "program": "dft", "energy_above_hull_meV_per_atom": 77, "magnetic_order": "none"}, "notes_on_the_results": {"notes": ["At Ag, Ge1 and Ge2, a coarser mesh of k-points may change the gradient by up to a quarter, or by 0.04 × 10²¹ V/m² where it is small."]}, "run_times": {"this_property": ["r²SCAN single point with electric field gradients, 2 runs (8 atoms): 16 s (1,024 k-points) and 35 s (1,872 k-points) on 16 vCPUs (Intel Xeon)."]}}